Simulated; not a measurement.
{"formula": "Rb5PtAs2", "space_group": "P6_3/mmc", "property": "band gap", "method": {"name": "HSE06, without phonons or spin–orbit coupling", "program": "dft", "known_error": "In our tests HSE06 closed several narrow gaps, of up to 0.3 eV, and an optical one of 0.75 eV. A zero can also be false where the real crystal has a lower symmetry."}, "notes": ["The remaining notes are on the crystal's structure and ground state.", "The ground state's two gaps alone don't show whether spin–orbit coupling has inverted the bands.", "r²SCAN+rVV10 can give a metal moments that are too large, or that the real one lacks, and can choose the wrong order."], "caution": "The crystal's structure or ground state is in some doubt; see the notes after the results.", "values": {"band_gap_eV": 0.0, "sizes_of_the_largest_moments_within_atomic_spheres_μB": {"Pt": 0.29, "As": 0.13}}, "structure": {"cell": {"a": 5.867, "c": 19.613}, "sites": [["Rb", "2c", "1/3", "2/3", 0.25], ["Rb", "4e", 0, 0, 0.1576], ["Rb", "4f", "1/3", "2/3", 0.0495], ["Pt", "2d", "1/3", "2/3", 0.75], ["As", "4f", "1/3", "2/3", 0.627]], "relaxed_in": "r²SCAN+rVV10", "starting_structure": "a guess, made by putting other elements into another crystal's structure, and relaxing or resizing it with learned potentials"}, "ground_state": {"method": "r²SCAN+rVV10", "program": "dft", "energy_above_hull_meV_per_atom": 0, "band_gap_eV": 0.0, "band_gap_with_spin_orbit_eV": 0.08, "magnetic_order": "antiferromagnetic", "kind_of_order_is_decided_in_this_method": false}, "notes_on_the_results": {"notes": ["The valence and conduction bands overlap, by at least 0.23 eV.", "The remaining notes are on the crystal's structure and ground state.", "The magnetic order is undecided, since the lowest states are too close to rank with confidence."]}, "run_times": {"this_property": ["HSE06 single point with band energies (16 atoms, 50 k-points, bands at 4 k-points, spin-polarised): 2.8 min on 32 vCPUs (Intel Xeon)."]}}